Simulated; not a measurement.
{"formula": "Cd2ZnSe2S", "space_group": "Cmc2_1", "property": "large polarons", "method": {"name": "r²SCAN+rVV10, by Fröhlich's model and Feynman's solution of it, from the band masses, the Born charges and the vibrations at Γ, with the response to a field in r²SCAN", "program": "dft", "known_error": "In our tests on six simple semiconductors and halides, the electrons' coupling lay within 20% of the value that follows from measurements in five (listed by Devreese, arXiv:cond-mat/0004497) and was half of it in CuCl (whose measured phonon we took from memory), and holes, edges of d or f bands and compounds of Pb, Bi or Po weren't tested."}, "notes": ["Spin–orbit coupling is left out. Where an edge is made of the levels of Se, other than s levels, it can change that carrier's mass severalfold, and the other values change with the mass.", "Masses are in electron masses, at the polar phonons' energy from each band edge, and α is the Fröhlich coupling. The model leaves out short-range forces, which can trap a carrier whatever its α.", "The remaining notes are on the crystal's structure and ground state.", "The gap in r²SCAN+rVV10 is typically 20 to 30% too narrow, by our tests."], "caution": "Some of these results are doubtful; see the notes after them.", "values": {"electron_frohlich_coupling": 0.45, "electron_polaron_binding_meV": 13, "electron_polaron_mass_m_e": 0.14, "hole_frohlich_coupling": 1.04, "hole_polaron_binding_meV": 31, "hole_polaron_mass_m_e": 0.86, "mean_longitudinal_polar_phonon_meV": 30}, "structure": {"cell": {"a": 12.505, "b": 7.166, "c": 6.708}, "sites": [["Cd", "8b", 0.1588, 0.1754, 0], ["Zn", "4a", 0, 0.3515, 0.4833], ["Se", "8b", 0.1557, 0.1793, 0.6059], ["S", "4a", 0, 0.3563, 0.1348]], "relaxed_in": "r²SCAN+rVV10", "starting_structure": "a calculated one from the Alexandria database"}, "ground_state": {"method": "r²SCAN+rVV10", "program": "dft", "energy_above_hull_meV_per_atom": 22, "magnetic_order": "none"}, "notes_on_the_results": {"notes": ["ε∞ is 6.06 and ε₀ is 9.41, and 1/ε∞ − 1/ε₀, as a mean over directions, is 0.0586. The longitudinal polar modes that screen most lie between 24 and 39 meV.", "Electrons, at Γ: the conductivity mass is 0.13, and α uses ⟨√m⟩² = 0.13. Summed over the polar modes, α is 0.45, and with a mean phonon of 30 meV the length √(ħ/2mω) is 31.7 Å. The polaron is bound by 13.5 meV, and its mass is 0.14.", "Holes, at Γ: the conductivity mass is 0.67, and α uses ⟨√m⟩² = 0.67. Summed over the polar modes, α is 1.04, and with a mean phonon of 30 meV the length √(ħ/2mω) is 13.9 Å. The polaron is bound by 31.3 meV, and its mass is 0.86. With the band's anisotropy, the coupling adds to the polaron's mass, to first order, as α = 1.38 would in a round band. By direction and band, the masses run from about 0.13 to 1.5 or more, so one mass stands for them only roughly.", "Each band within 0.12 eV of an edge is calculated out to 0.4 Å⁻¹ from it, and interpolated smoothly between the calculated directions. The conductivity mass is from the carriers' mean squared speed in those bands, by Boltzmann's weights. Their kT is set to two fifths of the phonons' energy, so that a parabolic band's current would be carried at that energy.", "For the coupling and the range of masses, a band is taken as a parabola in each direction, which understates α and the polaron's mass where it flattens further out. Where it doesn't reach the phonons' energy, the parabola is fitted where it comes nearest to that, and is rough. In the coupling, a split-off band counts by its Boltzmann factor at 300 K, or is left out if it's over 0.04 eV away and flat in some direction. A polaron's mass is the conductivity mass times the factor that Feynman's whole solution gives for the ellipsoid that best fits its band.", "With so narrow a calculated gap, ε∞ and a light band's mass can be far off, and the polarons' values with them."]}, "run_times": {"this_property": ["r²SCAN+rVV10 finite-difference Γ-point phonons with their ground state (12 atoms, 96 k-points): 8.4 min on 4 vCPUs (Intel Xeon 6975P-C).", "r²SCAN DFPT permittivity and Born charges with their ground state (12 atoms, 96 k-points, further k-points of its own for the field's response): 3.4 min on 4 vCPUs (Intel Xeon 6975P-C).", "r²SCAN+rVV10 single point with band energies (12 atoms, 36 k-points, bands at 56 k-points): 16 s on 16 vCPUs (AMD EPYC).", "Together these used 51 vCPU-minutes."]}}